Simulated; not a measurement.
{"formula": "AgGaI2Br2", "space_group": "P1", "property": "relaxed structure and formation energy", "method": {"name": "r²SCAN+rVV10", "program": "dft"}, "notes": ["A learned potential took the relaxation's first steps, and DFT finished it. No distortion of lower symmetry was looked for, except any that an order of spins or orbitals brings, so the crystal may be unstable against one.", "The values with spin–orbit coupling rest on a further run, with no atom moved. All the others leave it out.", "The hull is built from a list of measured and predicted phases of these elements, in the same method. Most of those were relaxed by a learned potential and then loosely by DFT, which in a few left the potential's cell as it was.", "In our tests the cohesive energies of 22 transition metals missed by 0.4 eV per atom on average, and a compound carries its elements' errors in proportion.", "A label such as I1 counts that element's sites, in the structure's order.", "Our list of phases has no other structure of this formula, so none was compared.", "r²SCAN+rVV10 puts Cu's and Ag's filled d levels too high, so such a compound's gap is typically 1 to 2 eV too narrow, and can close.", "With spin–orbit coupling a gap in r²SCAN+rVV10 is usually too narrow, so it needn't be nearer the real one than the gap without."], "structure": {"cell": {"a": 6.098, "b": 6.067, "c": 7.001, "alpha": 113.86, "beta": 115.18, "gamma": 90.33}, "sites": [["Ag", "1a", 0, 0, 0], ["Ga", "1a", 0.7652, 0.2472, 0.4992], ["I", "1a", 0.4203, 0.8578, 0.2514], ["I", "1a", 0.6145, 0.5844, 0.7451], ["Br", "1a", 0.1245, 0.1552, 0.7387], ["Br", "1a", 0.8608, 0.379, 0.2642]], "relaxed_in": "r²SCAN+rVV10", "before_relaxation": {"source": "a calculated one from the Open Quantum Materials Database", "space_group": "P1", "cell": {"a": 6.356, "b": 6.358, "c": 7.196, "alpha": 114.28, "beta": 114.76, "gamma": 90.37}, "sites": [["Ag", "1a", 0, 0, 0], ["Ga", "1a", 0.7596, 0.2519, 0.5003], ["I", "1a", 0.4148, 0.8827, 0.2581], ["I", "1a", 0.6252, 0.5963, 0.7435], ["Br", "1a", 0.1015, 0.1554, 0.7337], ["Br", "1a", 0.8625, 0.3679, 0.2673]]}}, "values": {"formation_energy_eV_per_atom": -0.62, "energy_above_hull_meV_per_atom": 4, "cohesive_energy_eV_per_atom": 2.63, "band_gap_eV": 2.87, "gap_is_direct": false, "least_direct_gap_eV": 2.89, "density_g_per_cm3": 4.69, "volume_Å3_per_atom": 34.89, "magnetic_order": "none", "formation_energy_with_spin_orbit_eV_per_atom": -0.612, "band_gap_with_spin_orbit_eV": 2.7, "least_direct_gap_with_spin_orbit_eV": 2.7, "dimensions_of_bonding": 3, "is_polar": true, "nearest_neighbours_Å": {"Ga–Br": 2.36, "Ga–I": 2.55, "Ag–Br": 2.71}, "neighbours": {"Ag": "2 Br at 2.71 and 2.72 Å and 2 I at 2.79 and 2.80 Å [AgBr₂I₂ tetrahedron, angles 105 to 116°]", "Ga": "2 Br at 2.36 Å and 2 I at 2.55 and 2.56 Å [GaBr₂I₂ tetrahedron]", "I1": "1 Ga at 2.56 Å and 1 Ag at 2.80 Å (Ga–I–Ag 105°)", "I2": "1 Ga at 2.55 Å and 1 Ag at 2.79 Å (Ga–I–Ag 105°)", "Br1": "1 Ga at 2.36 Å and 1 Ag at 2.72 Å (Ga–Br–Ag 107°)", "Br2": "1 Ga at 2.36 Å and 1 Ag at 2.71 Å (Ga–Br–Ag 107°)"}, "lowest_mixture_of_other_formulas": [{"formula": "GaBr3", "space_group": "P2_1/c", "share_of_atoms": 0.444, "formation_energy_eV_per_atom": -0.912, "structure_is_from": "the Materials Project"}, {"formula": "AgGaI4", "space_group": "I-4", "share_of_atoms": 0.333, "formation_energy_eV_per_atom": -0.478, "structure_is_by_analogy": true}, {"formula": "AgI", "space_group": "P6_3mc", "share_of_atoms": 0.222, "formation_energy_eV_per_atom": -0.269, "structure_is_from": "the Materials Project"}], "energy_above_that_mixture_meV_per_atom": 4}, "notes_on_the_results": {"notes": ["Through its 2 I and 2 Br, Ag shares corners with 4 Ga. Through its 2 I and 2 Br, Ga shares corners with 4 Ag.", "The formation energy is relative to fcc Ag, α-Ga, solid I₂ and solid Br₂.", "No moments survive from a start with parallel spins.", "The band gap is indirect, from the zone-boundary point k = (0.5, 0.5, −0.5) to Γ. The least direct gap lies at Γ. Here k is in the reciprocal axes of the conventional cell."], "on_the_method": {"known_error": "On compounds with a large volume per atom in our tests, it missed measured formation enthalpies by 0.06 eV per atom and volumes by 1.7% on average. Its competing phases and elements may have used any of our builds. Put on one zero, their energies agreed within 0.13 meV per atom in nine of ten, but about one magnetic run in fifty ended in another state."}}, "run_times": {"relaxation_and_ground_state": ["The learned potential PET-MAD, first guess at the structure, which DFT may not use (6 atoms): 12 s on 4 vCPUs (Intel Xeon).", "r²SCAN+rVV10 single point, 2 runs (6 atoms): 10 s (36 k-points) and 19 s (48 k-points, spin-polarised) on 4 vCPUs (AMD EPYC).", "r²SCAN+rVV10 single point (6 atoms, 180 k-points): 9 s on 16 vCPUs (AMD EPYC).", "r²SCAN+rVV10 relaxation (6 atoms, 48 k-points, 8 steps): 15 s on 16 vCPUs (AMD EPYC).", "r²SCAN+rVV10 single point with band energies (6 atoms, 48 k-points, bands at 196 k-points): 10 s on 16 vCPUs (AMD EPYC).", "r²SCAN+rVV10 single point with band energies (6 atoms, 48 k-points, bands at 29 k-points): 15 s on 4 vCPUs (AMD EPYC).", "r²SCAN+rVV10+SOC single point with band energies, 2 runs (6 atoms, 36 k-points): 10 s (bands at 10 k-points) and 11 s (with a search for the band edges over many further k-points) on 16 vCPUs (AMD EPYC).", "Together these used 18 vCPU-minutes."]}}